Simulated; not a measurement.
{"formula": "RbTbCdTe3", "space_group": "Cmcm", "property": "orbital make-up of the electronic states", "method": {"name": "r²SCAN+rVV10, with Löwdin's projections of the states", "program": "our DFT code", "known_error": "In our tests on 61 crystals, our DFT code and VASP agreed within 0.05 eV on a centre and 1 point on a share nine times in ten, but another choice of orbitals often changes a share by 10 to 60% of itself, and typically moves a centre by 0.1 eV, or by 0.3 for an early metal's d and 0.7 for a metal's p."}, "notes": ["Our DFT code projects the states on free atoms' orbitals, made orthogonal by Löwdin's method, and our own script averages over energy, so counts and shares are approximate.", "A shell's centre is the mean energy of the middle 80% of its filled states, over all its element's atoms, and its marks are the means around their 10% and 90% points. Its count includes its share of the bonds, so a formally empty shell has one too.", "In our tests against measurement (in arXiv:1505.05245 and arXiv:2007.11150), r²SCAN put the d states of Zn and Cd 1.6 to 3.2 eV too high.", "Energies are from the valence-band top, and states are counted down to −17 eV. A shell may have gaps between its marks, so its centre is a mean and needn't be a level. Weight in a distant band can pull a mark far out, and the centre too.", "The shares of the highest filled and the lowest empty state are means over any states that are degenerate with them. Those within 0.3 eV can differ, since a flatter band nearby can outweigh that state.", "The rest of the states lies in shells that aren't named, such as most elements' outer s, or in no orbital, as between the atoms. Most metals' empty p shells aren't projected on, so their neighbours' counts and shares take in part of that weight.", "The d shell of Tb is wide enough to take in part of the neighbours' states, so its weight in the filled states can be too high.", "These states are calculated without spin–orbit coupling, which would split Rb 4p and Te 5p.", "The remaining notes are on the crystal's structure and ground state.", "Tb is calculated as trivalent, with its 4f electrons held in the core, so their moment and levels are left out. Its PAW file is pslibrary's, regenerated with an added f projector that was set by agreement with VASP.", "The gap in r²SCAN+rVV10 is typically 20 to 30% too narrow, by our tests.", "With spin–orbit coupling a gap in r²SCAN+rVV10 is usually too narrow, so it needn't be nearer the real one than the gap without.", "The ground state's values with spin–orbit coupling are our DFT code's without it, plus the changes that VASP finds in r²SCAN, since our DFT code can't add it with our PAW files that hold 4f electrons in the core."], "caution": "The crystal's structure or ground state is in some doubt; see the notes after the results.", "values": {"filled_shells": {"Rb 4p": {"electrons_per_atom": 6.0, "centre_eV": -11.2, "lower_mark_eV": -11.4, "upper_mark_eV": -10.8}, "Tb 5d": {"electrons_per_atom": 1.9, "centre_eV": null, "lower_mark_eV": null, "upper_mark_eV": -1.2}, "Cd 4d": {"electrons_per_atom": 10.0, "centre_eV": -8.57, "lower_mark_eV": -9.1, "upper_mark_eV": -8.4}, "Te 5s": {"electrons_per_atom": 1.8, "centre_eV": -10.47, "lower_mark_eV": -11.3, "upper_mark_eV": -7.9}, "Te 5p": {"electrons_per_atom": 4.8, "centre_eV": -1.84, "lower_mark_eV": -3.6, "upper_mark_eV": -0.7}}, "shares_within_0.3_eV_of_the_valence_band_top_percent": {"Te 5p": 95, "Tb 5d": 2, "Cd 4d": 1, "the rest": 2}, "shares_within_0.3_eV_of_the_conduction_band_bottom_percent": {"Tb 5d": 71, "Te 5p": 9, "Te 5s": 1, "the rest": 19}, "shares_of_the_highest_filled_state_percent": {"Te 5p": 97, "Cd 4d": 1, "the rest": 1}, "shares_of_the_lowest_empty_state_percent": {"Tb 5d": 73, "Te 5p": 5, "Te 5s": 1, "the rest": 20}}, "structure": {"cell": {"a": 4.488, "b": 15.999, "c": 11.753}, "sites": [["Rb", "4c", 0, 0.2484, 0.25], ["Tb", "4a", 0, 0, 0], ["Cd", "4c", 0, 0.5389, 0.25], ["Te", "4c", 0, 0.9289, 0.25], ["Te", "8f", 0, 0.3695, 0.5484]], "relaxed_in": "r²SCAN+rVV10", "starting_structure": "a calculated one from the Open Quantum Materials Database"}, "ground_state": {"method": "r²SCAN+rVV10", "program": "our DFT code", "energy_above_hull_meV_per_atom": 0, "magnetic_order_without_4f_moments": "none"}, "notes_on_the_results": {"notes": ["Part of Tb 5d lies far down, among the s bands, which pull its lower mark down to −8.9 eV, and can pull its centre too, which comes out at −2.62 eV, so neither is given as a value.", "The highest energy at which Rb 4p holds most of the states is −10.98 eV, with no empty range between that and the next filled states.", "The remaining notes are on the crystal's structure and ground state.", "The ground state's band edges weren't searched for again with spin–orbit coupling, so its gap with that may be too wide."]}, "run_times": {"this_property": ["Our DFT code, r²SCAN+rVV10 single point with density of states (12 atoms, 108 k-points, 845-point k-mesh for the density of states): 55 s on 16 vCPUs (AMD EPYC)."]}}